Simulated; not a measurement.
{"formula": "Tl3Ni2CoF9", "space_group": "P-3m1", "property": "magnetocrystalline anisotropy and orbital moments", "method": {"name": "r²SCAN with spin–orbit coupling, by second variation with a local stand-in for r²SCAN's exchange–correlation kernel in the spins' response", "program": "dft", "known_error": "On insulators with first-row d³ or high-spin d⁵ ions in our tests, it missed the measured anisotropy by up to 0.35 meV per magnetic atom."}, "notes": ["The finest k-mesh has 1,152 points, with 223 empty bands and a smearing of 0.1 eV.", "In the calculated order, spins are opposed in all of the Ni–Ni pairs at 4.09 Å and in all of the Co–Ni pairs at 4.11 Å. The real crystal's pattern can be another.", "The remaining notes are on the crystal's structure and ground state.", "In our tests on five chlorides and bromides, the gap in r²SCAN with a U was up to 1.5 eV too narrow. We have tested no fluoride, whose gap may be several eV too narrow.", "r²SCAN+U can choose the wrong magnetic order, or give one to a crystal that really has none."], "caution": "Some of these results are doubtful; see the notes after them.", "values": {"anisotropy_constant_MJ_per_m3": null}, "structure": {"cell": {"a": 5.805, "c": 7.102}, "sites": [["Tl", "1a", 0, 0, 0], ["Tl", "2d", "1/3", "2/3", 0.3325], ["Ni", "2d", "1/3", "2/3", 0.8344], ["Co", "1b", 0, 0, 0.5], ["F", "3e", 0.5, 0, 0], ["F", "6i", 0.1684, 0.8316, 0.6678]], "relaxed_in": "r²SCAN+U (U = 2.4 eV on Ni and 2.3 eV on Co)", "starting_structure": "a calculated one from the Alexandria database"}, "ground_state": {"method": "r²SCAN+U", "program": "dft", "energy_above_hull_meV_per_atom": 0, "magnetic_order": "antiferromagnetic"}, "notes_on_the_results": {"notes": ["None of the figures below is given as a value, since r²SCAN loses the gap that the crystal has in its ground state.", "Spin–orbit coupling is added to the collinear state by second variation. In r²SCAN the spin moments within atomic spheres are Ni ±1.70, Co ±2.60 μB. This calculation leaves out the U, so its moments and gap differ from the ground state's. The magnetic atoms are taken to be those of Ni and Co.", "The easy axis comes out as c. Spins at right angles to it, along a, cost 3.66 meV per magnetic atom more, so K = 8.47 MJ/m³, to within about 11.24 from the k-points and their smearing.", "Orbital moments within atomic spheres, in second variation, with the spins along c and then along a, and positive where parallel to the atom's spin: Ni 0.084 and 0.085; Co 0.656 and 0.103 μB."]}, "run_times": {"this_property": ["r²SCAN single point with force-theorem magnetic anisotropy, 3 runs (30 atoms, spin-polarised): from 49 s (36 k-points) to 8.0 min (144 k-points, 1,152-point k-mesh for the non-self-consistent bands) on 16 vCPUs (Intel Xeon), summing to 10 min.", "pymatgen, Ewald sums of magnetic dipoles: 1 s on 4 vCPUs (AMD EPYC).", "Together these used 2.7 vCPU-hours."]}}